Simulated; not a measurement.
{"material": "amorphous Si₅₀B₂₂Y₁₈Al₁₀ oxide", "nominal_atomic_percent": {"Al": 3.64, "B": 8.0, "O": 63.64, "Si": 18.18, "Y": 6.55}, "how_its_cells_were_made": "The learned potential PET-MAD-S 1.6 cooled 6 melts of about 99 atoms (starting temperature 4100 to 4400 K) at 110 to 120 K/ps, with its pressure corrected to DFT's, to 45% of their starting temperature, and then to 300 K in a few ps. VASP, in r²SCAN+rVV10 without spin, then relaxed each glass's atoms and volume at 0 K. Springs kept the hot anions from pairing. So fast a quench leaves more disorder than a real glass has, and the composition may really crystallise or unmix.", "cell": "Number 1 of 6. One cell's values scatter about the glass's.", "atoms_in_the_cell": {"Al": 4, "B": 8, "O": 63, "Si": 18, "Y": 6}, "structure": {"method": "A learned potential's quench, last relaxed in r²SCAN+rVV10 by our DFT code.", "cubic_cell_side_angstrom": 10.951, "positions_angstrom": {"Al": [[6.02, 8.31, 3.01], [9.46, 4.23, 9.44], [8.35, 3.0, 0.79], [1.28, 9.0, 2.2]], "B": [[8.45, 1.42, 9.43], [4.57, 0.14, 7.93], [3.15, 10.76, 0.64], [10.0, 9.99, 0.78], [1.61, 6.62, 1.15], [3.74, 5.14, 4.46], [8.34, 5.25, 7.24], [5.61, 10.81, 3.23]], "O": [[5.98, 7.72, 6.13], [7.34, 7.57, 3.92], [9.35, 9.71, 8.02], [3.83, 5.61, 3.2], [8.66, 10.31, 0.91], [2.63, 4.48, 4.82], [6.19, 5.36, 9.81], [10.91, 8.09, 6.47], [5.55, 7.17, 1.81], [3.49, 0.83, 8.02], [0.01, 4.41, 5.25], [2.79, 2.45, 2.56], [8.1, 3.89, 6.98], [10.56, 9.85, 10.48], [0.87, 2.81, 0.71], [4.47, 0.5, 2.77], [6.93, 7.74, 8.68], [2.95, 6.98, 1.18], [8.09, 6.13, 6.19], [4.55, 4.92, 0.87], [2.11, 10.41, 1.42], [4.81, 5.37, 5.35], [8.77, 5.52, 8.47], [1.32, 5.26, 1.01], [8.54, 1.49, 5.93], [10.24, 10.53, 5.55], [4.6, 8.68, 3.96], [10.59, 4.05, 2.69], [9.73, 1.04, 9.18], [3.39, 1.04, 0.15], [4.13, 9.81, 0.3], [0.76, 10.52, 8.08], [1.93, 0.56, 4.01], [1.5, 2.64, 6.4], [7.37, 0.6, 9.35], [3.97, 1.63, 5.09], [3.29, 7.35, 5.84], [0.71, 7.57, 1.38], [8.54, 3.6, 4.39], [3.06, 9.8, 5.91], [7.14, 4.19, 1.06], [9.49, 1.78, 1.58], [2.62, 4.14, 9.43], [1.68, 5.22, 7.14], [6.1, 0.19, 4.48], [4.73, 6.35, 7.87], [5.59, 0.34, 6.95], [6.27, 2.61, 5.59], [8.29, 8.8, 6.05], [1.96, 8.58, 3.73], [5.3, 2.89, 10.59], [4.84, 7.64, 10.11], [2.7, 8.88, 9.09], [7.14, 1.49, 1.38], [6.31, 9.99, 2.41], [0.06, 3.92, 8.84], [10.73, 10.02, 1.95], [10.49, 1.92, 4.23], [5.04, 10.1, 8.89], [9.68, 4.34, 0.31], [8.61, 0.27, 3.52], [1.11, 6.39, 9.25], [8.35, 2.76, 9.89]], "Si": [[5.46, 1.21, 5.55], [3.2, 8.71, 4.76], [10.44, 10.54, 9.0], [10.15, 3.58, 4.16], [9.84, 9.22, 6.49], [1.37, 4.87, 8.77], [5.89, 4.34, 0.08], [5.75, 6.75, 9.11], [4.05, 9.0, 9.82], [7.83, 2.96, 5.72], [7.47, 7.45, 5.49], [4.72, 6.68, 6.29], [1.5, 4.13, 5.93], [8.38, 0.59, 1.94], [9.45, 0.77, 4.8], [4.27, 6.25, 1.79], [3.29, 1.34, 3.6], [0.13, 4.17, 1.14]], "Y": [[7.09, 9.64, 7.91], [3.04, 3.24, 0.3], [5.64, 0.78, 10.9], [1.7, 7.64, 7.66], [1.91, 0.58, 6.5], [0.77, 1.24, 2.23]]}}, "density": {"method": "The volume that VASP's r²SCAN+rVV10 gave after the learned potential's quench.", "known_error": "It was 4% from the measured density (root mean square) in 45 oxide glasses and dense films.", "g_per_cm3": 2.83}, "thermal_conductivity": {"method": "Calculated by the harmonic theory of Allen and Feldman, in r²SCAN+rVV10 without spin, by our plane-wave PAW DFT code. That relaxed the cell's atoms again at its volume, to 0.003 eV/Å, and found its force constants by perturbation theory, at 500 eV and Γ. They were interpolated to 4×4×4 wavevectors, with the long-ranged forces of the Born charges. A mode's diffusivity sums its couplings to the others by the heat flux, and we gave that sum's delta function a Gaussian's standard deviation of 1.5 meV, which is four spacings of the lower half of the modes. The modes have Bose–Einstein statistics, and the structure is frozen at every temperature. Anharmonicity, the long free paths of sound waves, any electrons' heat and a film's interfaces are left out.", "known_error": "It usually reads low, and it failed its check on films. For about 55 bulk oxide glasses at room temperature, it gave a median 0.8 of the measured value, and 0.65 to 1.1 for eight in ten. About a quarter of those were measured as diffusivities, which we multiplied by our own heat capacities. For 19 oxide and nitride films the median was 0.8 too, but that range was 0.5 to 1.6, and it predicted the changes between one laboratory's films no better than assuming none. In–Zn and In–Ga–Zn oxides read 0.45 to 0.75, and no oxide of Hf or Zr could be checked. Other temperatures are nearly unchecked, and the cold values can be much lower still, as Si₃N₄'s was at 100 K.", "cautions": ["Some of these results are doubtful; see the notes after them."], "at_300_k_w_per_m_k": 0.705, "along_x_y_and_z_at_300_k_w_per_m_k": [0.708, 0.667, 0.739], "by_temperature_w_per_m_k": {"100 K": 0.368, "150 K": 0.499, "200 K": 0.59, "250 K": 0.656, "300 K": 0.705, "400 K": 0.772, "500 K": 0.815, "600 K": 0.843}, "notes_on_the_results": {"cautions": ["In this cell, some interpolated modes away from Γ are imaginary, and are left out."]}}, "dielectric_response": {"method": "Perturbation theory in r²SCAN+rVV10 by our DFT code, on a shifted 2×2×2 mesh, with the ions' part from the harmonic modes at Γ. One soft mode can dominate that part in a cell.", "known_error": "These weren't themselves checked against measurements. In 356 oxide cells both constants were a median 2% above those of a method in VASP, whose static constant erred by about 25% against measured oxides. That one was 1.6 to 1.8 times too high for five of nine films with much La or Zr, and only 0.4 to 0.6 of the four highest measured constants, those of Nb₂O₅, SrTa₂O₆, LaLuO₃ and a bismuth borate.", "electronic_dielectric_constant": 2.52, "static_dielectric_constant": 7.59, "mean_born_charges_e": {"Al": 2.79, "B": 2.2, "O": -1.71, "Si": 3.21, "Y": 3.52}}, "run_times": ["r²SCAN+rVV10 relaxation, perturbation theory with a field and Allen–Feldman sums in our DFT code (99 atoms): 339 s on 16 vCPUs (AMD EPYC)."]}